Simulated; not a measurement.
{"series": "F, at the dangling bond that H107 leaves in a stack of SiO₂ on relaxed Si₀.₇₅Ge₀.₂₅(001), and in stacks of the same bonding, by the channel's share of Ge", "what_changes": "the channel's share of Ge", "about": "These values are gathered from the members' own records, and the series may have further members that aren't given here. A pair of members is compared in the methods that have both. The methods disagree on it if two put it in opposite orders, each by more than any stated margin, and it's otherwise too close to tell if one is within that margin. Signs are counted likewise. A percentage is null where the mean size is within the margin. Agreement between methods doesn't show that they're right.", "quantities": [{"quantity": "the binding energy against the free atoms or radicals, in eV, with the Fermi level at mid-gap in the material that each member names", "methods_and_checks": [{"for": ["25%: a dangling bond on Ge, backed by two Si and one Ge, with Si₀.₇₅Ge₀.₂₅"], "about": "Plane-wave PAW DFT, with waves that fade out about a cutoff of 510 eV and end at 561, the one k-point (¼, ¼, ¼) and 0.01 eV of Gaussian smearing. The meta-GGA r²SCAN and the screened hybrid HSE06 each relaxed all the atoms, at a fixed lattice. The learned potential PET-MAD proposed the forms. Each defect is in its lowest held charge, and a group such as OH is whole unless a note says otherwise. A layer's band edges are calculated apart, in the same functional on a k-mesh, and lined up by the potential at its inner atoms. They are the bulk material's, and lack a thin layer's confinement, though a monolayer's are those of the lone sheet. A crystal's have r²SCAN's shift from spin–orbit coupling, which nothing else has, and a glass's lie in the tails of its bands. Against 10 measured activation energies of H₂'s reaction with dangling bonds and of the H's loss, with zero-point terms, HSE06 was 0.35 eV off on average (16% of their size). That missed our marks, but beat predicting no change between like cases. The others' mean misses were: HISS 0.36 eV (17%), r²SCAN 0.39 eV (18%). At the Si and Ge of a channel, its barriers counted from H₂ in the gas were on average 0.33 eV too low (21%), and its energies to free an H atom 0.48 eV too high (18%). Some of the measured barriers count from H₂ dissolved in the oxide, which could move that first error by 0.1 eV (6%) either way. Those are all in Si, SiGe, SiC or SiO₂, and no other material's, passivant's or step's energy was checked. r²SCAN's anharmonic X–H stretches were on average 2.6% from 12 measured ones, some of them on free surfaces. That failed our check, as it did no better between like cases than predicting no change. Against 10 measured levels of dangling bonds at Si and SiC under SiO₂, HSE06 was 0.58 eV off on average (28% of the gap). That failed our check, as it did no better between like cases than predicting no change. On Si its +1/0 levels were on average 0.31 eV too low (28%), and its 0/−1 levels 0.13 eV too high (12%). On SiC those of a C adatom over a second-layer C, which may not be the measured centre, were 2.01 eV too high (62%). Against 46 measured levels of main-group defects in bulk crystals, placed in the middle of such stacks' channels, HSE06 gave a value for 43, and was 0.13 eV off on average (7% of the gap). That missed our marks, but beat predicting no change between like cases. Against 24 measured levels of transition metals placed likewise, HSE06 was 0.18 eV off on average (13% of the gap). That passed our check. Against 9 measured levels in insulators, which are less surely assigned, HSE06 gave a value for 7, and was 0.54 eV off on average (8% of the insulator's calculated gap), mostly too low. That missed our marks, but beat predicting no change between like cases. Against 36 measured valence offsets at insulators, HSE06 was 0.73 eV off on average (36% of their size), mostly too low. That missed our marks, but beat predicting no change between like cases. HSE06's isotropic hyperfine couplings were a median of 22% from 9 measured ones. That missed our marks, but beat predicting no change between like cases. On SiO₂ on relaxed Si₀.₇₅Ge₀.₂₅(001): The alloy's order has two planes of pure Si and two of half Ge in turn, which a trend with depth will follow."}, {"for": ["50%: a dangling bond on Ge, backed by two Si and one Ge, with Si₀.₅Ge₀.₅"], "about": "Plane-wave PAW DFT, with waves that fade out about a cutoff of 510 eV and end at 561, the one k-point (¼, ¼, ¼) and 0.01 eV of Gaussian smearing. The meta-GGA r²SCAN and the screened hybrid HSE06 each relaxed all the atoms, at a fixed lattice. The learned potential PET-MAD proposed the forms. Each defect is in its lowest held charge, and a group such as OH is whole unless a note says otherwise. A layer's band edges are calculated apart, in the same functional on a k-mesh, and lined up by the potential at its inner atoms. They are the bulk material's, and lack a thin layer's confinement, though a monolayer's are those of the lone sheet. A crystal's have r²SCAN's shift from spin–orbit coupling, which nothing else has, and a glass's lie in the tails of its bands. Against 10 measured activation energies of H₂'s reaction with dangling bonds and of the H's loss, with zero-point terms, HSE06 was 0.35 eV off on average (16% of their size). That missed our marks, but beat predicting no change between like cases. The others' mean misses were: HISS 0.36 eV (17%), r²SCAN 0.39 eV (18%). At the Si and Ge of a channel, its barriers counted from H₂ in the gas were on average 0.33 eV too low (21%), and its energies to free an H atom 0.48 eV too high (18%). Some of the measured barriers count from H₂ dissolved in the oxide, which could move that first error by 0.1 eV (6%) either way. Those are all in Si, SiGe, SiC or SiO₂, and no other material's, passivant's or step's energy was checked. r²SCAN's anharmonic X–H stretches were on average 2.6% from 12 measured ones, some of them on free surfaces. That failed our check, as it did no better between like cases than predicting no change. Against 10 measured levels of dangling bonds at Si and SiC under SiO₂, HSE06 was 0.58 eV off on average (28% of the gap). That failed our check, as it did no better between like cases than predicting no change. On Si its +1/0 levels were on average 0.31 eV too low (28%), and its 0/−1 levels 0.13 eV too high (12%). On SiC those of a C adatom over a second-layer C, which may not be the measured centre, were 2.01 eV too high (62%). Against 46 measured levels of main-group defects in bulk crystals, placed in the middle of such stacks' channels, HSE06 gave a value for 43, and was 0.13 eV off on average (7% of the gap). That missed our marks, but beat predicting no change between like cases. Against 24 measured levels of transition metals placed likewise, HSE06 was 0.18 eV off on average (13% of the gap). That passed our check. Against 9 measured levels in insulators, which are less surely assigned, HSE06 gave a value for 7, and was 0.54 eV off on average (8% of the insulator's calculated gap), mostly too low. That missed our marks, but beat predicting no change between like cases. Against 36 measured valence offsets at insulators, HSE06 was 0.73 eV off on average (36% of their size), mostly too low. That missed our marks, but beat predicting no change between like cases. HSE06's isotropic hyperfine couplings were a median of 22% from 9 measured ones. That missed our marks, but beat predicting no change between like cases. For SiO₂ on relaxed Si₀.₅Ge₀.₅(001), the HSE06 barrier for electrons from Si₀.₅Ge₀.₅ into amorphous SiO₂, as a mean over its interfaces, is 0.82 eV (27%) under one laboratory's measurement. "}, {"for": ["75%: a dangling bond on Ge, backed by two Si and one Ge, with Si₀.₂₅Ge₀.₇₅"], "about": "Plane-wave PAW DFT, with waves that fade out about a cutoff of 510 eV and end at 561, the one k-point (¼, ¼, ¼) and 0.01 eV of Gaussian smearing. The meta-GGA r²SCAN and the screened hybrid HSE06 each relaxed all the atoms, at a fixed lattice. The learned potential PET-MAD proposed the forms. Each defect is in its lowest held charge, and a group such as OH is whole unless a note says otherwise. A layer's band edges are calculated apart, in the same functional on a k-mesh, and lined up by the potential at its inner atoms. They are the bulk material's, and lack a thin layer's confinement, though a monolayer's are those of the lone sheet. A crystal's have r²SCAN's shift from spin–orbit coupling, which nothing else has, and a glass's lie in the tails of its bands. Against 10 measured activation energies of H₂'s reaction with dangling bonds and of the H's loss, with zero-point terms, HSE06 was 0.35 eV off on average (16% of their size). That missed our marks, but beat predicting no change between like cases. The others' mean misses were: HISS 0.36 eV (17%), r²SCAN 0.39 eV (18%). At the Si and Ge of a channel, its barriers counted from H₂ in the gas were on average 0.33 eV too low (21%), and its energies to free an H atom 0.48 eV too high (18%). Some of the measured barriers count from H₂ dissolved in the oxide, which could move that first error by 0.1 eV (6%) either way. Those are all in Si, SiGe, SiC or SiO₂, and no other material's, passivant's or step's energy was checked. r²SCAN's anharmonic X–H stretches were on average 2.6% from 12 measured ones, some of them on free surfaces. That failed our check, as it did no better between like cases than predicting no change. Against 10 measured levels of dangling bonds at Si and SiC under SiO₂, HSE06 was 0.58 eV off on average (28% of the gap). That failed our check, as it did no better between like cases than predicting no change. On Si its +1/0 levels were on average 0.31 eV too low (28%), and its 0/−1 levels 0.13 eV too high (12%). On SiC those of a C adatom over a second-layer C, which may not be the measured centre, were 2.01 eV too high (62%). Against 46 measured levels of main-group defects in bulk crystals, placed in the middle of such stacks' channels, HSE06 gave a value for 43, and was 0.13 eV off on average (7% of the gap). That missed our marks, but beat predicting no change between like cases. Against 24 measured levels of transition metals placed likewise, HSE06 was 0.18 eV off on average (13% of the gap). That passed our check. Against 9 measured levels in insulators, which are less surely assigned, HSE06 gave a value for 7, and was 0.54 eV off on average (8% of the insulator's calculated gap), mostly too low. That missed our marks, but beat predicting no change between like cases. Against 36 measured valence offsets at insulators, HSE06 was 0.73 eV off on average (36% of their size), mostly too low. That missed our marks, but beat predicting no change between like cases. HSE06's isotropic hyperfine couplings were a median of 22% from 9 measured ones. That missed our marks, but beat predicting no change between like cases. For SiO₂ on relaxed Si₀.₂₅Ge₀.₇₅(001), the HSE06 barrier for electrons from Si₀.₂₅Ge₀.₇₅ into amorphous SiO₂, as a mean over its interfaces, is 0.81 eV (26%) under one laboratory's measurement. On SiO₂ on relaxed Si₀.₂₅Ge₀.₇₅(001): The alloy's order has two planes of pure Ge and two of half Ge in turn, which a trend with depth will follow."}], "members": [{"member": "25%: a dangling bond on Ge, backed by two Si and one Ge, with Si₀.₇₅Ge₀.₂₅", "note": "The stack was built round an H atom at this site, so a larger passivant may have less room than one that was there as the insulator grew.", "HSE06": 4.46, "HISS": 4.57, "r²SCAN": 4.66}, {"member": "50%: a dangling bond on Ge, backed by two Si and one Ge, with Si₀.₅Ge₀.₅", "note": "The stack was built round an H atom at this site, so a larger passivant may have less room than one that was there as the insulator grew.", "HSE06": 4.52, "HISS": 4.62, "r²SCAN": 4.71}, {"member": "75%: a dangling bond on Ge, backed by two Si and one Ge, with Si₀.₂₅Ge₀.₇₅", "note": "The stack was built round an H atom at this site, so a larger passivant may have less room than one that was there as the insulator grew.", "HSE06": 4.56, "HISS": 4.66, "r²SCAN": 4.75}], "agreement": {"margin": 0.05, "all methods": {"on_each_member's_sign": {"agree": 3, "disagree": 0}, "on_each_pair's_order": {"agree": 1, "disagree": 0, "too_close_to_tell": 2}}, "HISS against HSE06": {"on_each_member's_sign": {"agree": 3, "disagree": 0}, "on_each_pair's_order": {"agree": 1, "disagree": 0, "too_close_to_tell": 2}, "mean_difference": 0.103, "mean_absolute_difference_as_percent_of_the_mean_size": 2.3, "mean_absolute_difference_in_changes_between_members_as_percent_of_their_mean_size": 10.0}, "r²SCAN against HSE06": {"on_each_member's_sign": {"agree": 3, "disagree": 0}, "on_each_pair's_order": {"agree": 1, "disagree": 0, "too_close_to_tell": 2}, "mean_difference": 0.193, "mean_absolute_difference_as_percent_of_the_mean_size": 4.3, "mean_absolute_difference_in_changes_between_members_as_percent_of_their_mean_size": 10.0}}}, {"quantity": "the energy that passivation takes up, in eV, with atoms exchanged with their elements and the Fermi level at mid-gap in the material that each member names", "methods_and_checks": [{"for": ["25%: a dangling bond on Ge, backed by two Si and one Ge, with Si₀.₇₅Ge₀.₂₅"], "about": "Plane-wave PAW DFT, with waves that fade out about a cutoff of 510 eV and end at 561, the one k-point (¼, ¼, ¼) and 0.01 eV of Gaussian smearing. The meta-GGA r²SCAN and the screened hybrid HSE06 each relaxed all the atoms, at a fixed lattice. The learned potential PET-MAD proposed the forms. Each defect is in its lowest held charge, and a group such as OH is whole unless a note says otherwise. A layer's band edges are calculated apart, in the same functional on a k-mesh, and lined up by the potential at its inner atoms. They are the bulk material's, and lack a thin layer's confinement, though a monolayer's are those of the lone sheet. A crystal's have r²SCAN's shift from spin–orbit coupling, which nothing else has, and a glass's lie in the tails of its bands. Against 10 measured activation energies of H₂'s reaction with dangling bonds and of the H's loss, with zero-point terms, HSE06 was 0.35 eV off on average (16% of their size). That missed our marks, but beat predicting no change between like cases. The others' mean misses were: HISS 0.36 eV (17%), r²SCAN 0.39 eV (18%). At the Si and Ge of a channel, its barriers counted from H₂ in the gas were on average 0.33 eV too low (21%), and its energies to free an H atom 0.48 eV too high (18%). Some of the measured barriers count from H₂ dissolved in the oxide, which could move that first error by 0.1 eV (6%) either way. Those are all in Si, SiGe, SiC or SiO₂, and no other material's, passivant's or step's energy was checked. r²SCAN's anharmonic X–H stretches were on average 2.6% from 12 measured ones, some of them on free surfaces. That failed our check, as it did no better between like cases than predicting no change. Against 10 measured levels of dangling bonds at Si and SiC under SiO₂, HSE06 was 0.58 eV off on average (28% of the gap). That failed our check, as it did no better between like cases than predicting no change. On Si its +1/0 levels were on average 0.31 eV too low (28%), and its 0/−1 levels 0.13 eV too high (12%). On SiC those of a C adatom over a second-layer C, which may not be the measured centre, were 2.01 eV too high (62%). Against 46 measured levels of main-group defects in bulk crystals, placed in the middle of such stacks' channels, HSE06 gave a value for 43, and was 0.13 eV off on average (7% of the gap). That missed our marks, but beat predicting no change between like cases. Against 24 measured levels of transition metals placed likewise, HSE06 was 0.18 eV off on average (13% of the gap). That passed our check. Against 9 measured levels in insulators, which are less surely assigned, HSE06 gave a value for 7, and was 0.54 eV off on average (8% of the insulator's calculated gap), mostly too low. That missed our marks, but beat predicting no change between like cases. Against 36 measured valence offsets at insulators, HSE06 was 0.73 eV off on average (36% of their size), mostly too low. That missed our marks, but beat predicting no change between like cases. HSE06's isotropic hyperfine couplings were a median of 22% from 9 measured ones. That missed our marks, but beat predicting no change between like cases. On SiO₂ on relaxed Si₀.₇₅Ge₀.₂₅(001): The alloy's order has two planes of pure Si and two of half Ge in turn, which a trend with depth will follow."}, {"for": ["50%: a dangling bond on Ge, backed by two Si and one Ge, with Si₀.₅Ge₀.₅"], "about": "Plane-wave PAW DFT, with waves that fade out about a cutoff of 510 eV and end at 561, the one k-point (¼, ¼, ¼) and 0.01 eV of Gaussian smearing. The meta-GGA r²SCAN and the screened hybrid HSE06 each relaxed all the atoms, at a fixed lattice. The learned potential PET-MAD proposed the forms. Each defect is in its lowest held charge, and a group such as OH is whole unless a note says otherwise. A layer's band edges are calculated apart, in the same functional on a k-mesh, and lined up by the potential at its inner atoms. They are the bulk material's, and lack a thin layer's confinement, though a monolayer's are those of the lone sheet. A crystal's have r²SCAN's shift from spin–orbit coupling, which nothing else has, and a glass's lie in the tails of its bands. Against 10 measured activation energies of H₂'s reaction with dangling bonds and of the H's loss, with zero-point terms, HSE06 was 0.35 eV off on average (16% of their size). That missed our marks, but beat predicting no change between like cases. The others' mean misses were: HISS 0.36 eV (17%), r²SCAN 0.39 eV (18%). At the Si and Ge of a channel, its barriers counted from H₂ in the gas were on average 0.33 eV too low (21%), and its energies to free an H atom 0.48 eV too high (18%). Some of the measured barriers count from H₂ dissolved in the oxide, which could move that first error by 0.1 eV (6%) either way. Those are all in Si, SiGe, SiC or SiO₂, and no other material's, passivant's or step's energy was checked. r²SCAN's anharmonic X–H stretches were on average 2.6% from 12 measured ones, some of them on free surfaces. That failed our check, as it did no better between like cases than predicting no change. Against 10 measured levels of dangling bonds at Si and SiC under SiO₂, HSE06 was 0.58 eV off on average (28% of the gap). That failed our check, as it did no better between like cases than predicting no change. On Si its +1/0 levels were on average 0.31 eV too low (28%), and its 0/−1 levels 0.13 eV too high (12%). On SiC those of a C adatom over a second-layer C, which may not be the measured centre, were 2.01 eV too high (62%). Against 46 measured levels of main-group defects in bulk crystals, placed in the middle of such stacks' channels, HSE06 gave a value for 43, and was 0.13 eV off on average (7% of the gap). That missed our marks, but beat predicting no change between like cases. Against 24 measured levels of transition metals placed likewise, HSE06 was 0.18 eV off on average (13% of the gap). That passed our check. Against 9 measured levels in insulators, which are less surely assigned, HSE06 gave a value for 7, and was 0.54 eV off on average (8% of the insulator's calculated gap), mostly too low. That missed our marks, but beat predicting no change between like cases. Against 36 measured valence offsets at insulators, HSE06 was 0.73 eV off on average (36% of their size), mostly too low. That missed our marks, but beat predicting no change between like cases. HSE06's isotropic hyperfine couplings were a median of 22% from 9 measured ones. That missed our marks, but beat predicting no change between like cases. For SiO₂ on relaxed Si₀.₅Ge₀.₅(001), the HSE06 barrier for electrons from Si₀.₅Ge₀.₅ into amorphous SiO₂, as a mean over its interfaces, is 0.82 eV (27%) under one laboratory's measurement. "}, {"for": ["75%: a dangling bond on Ge, backed by two Si and one Ge, with Si₀.₂₅Ge₀.₇₅"], "about": "Plane-wave PAW DFT, with waves that fade out about a cutoff of 510 eV and end at 561, the one k-point (¼, ¼, ¼) and 0.01 eV of Gaussian smearing. The meta-GGA r²SCAN and the screened hybrid HSE06 each relaxed all the atoms, at a fixed lattice. The learned potential PET-MAD proposed the forms. Each defect is in its lowest held charge, and a group such as OH is whole unless a note says otherwise. A layer's band edges are calculated apart, in the same functional on a k-mesh, and lined up by the potential at its inner atoms. They are the bulk material's, and lack a thin layer's confinement, though a monolayer's are those of the lone sheet. A crystal's have r²SCAN's shift from spin–orbit coupling, which nothing else has, and a glass's lie in the tails of its bands. Against 10 measured activation energies of H₂'s reaction with dangling bonds and of the H's loss, with zero-point terms, HSE06 was 0.35 eV off on average (16% of their size). That missed our marks, but beat predicting no change between like cases. The others' mean misses were: HISS 0.36 eV (17%), r²SCAN 0.39 eV (18%). At the Si and Ge of a channel, its barriers counted from H₂ in the gas were on average 0.33 eV too low (21%), and its energies to free an H atom 0.48 eV too high (18%). Some of the measured barriers count from H₂ dissolved in the oxide, which could move that first error by 0.1 eV (6%) either way. Those are all in Si, SiGe, SiC or SiO₂, and no other material's, passivant's or step's energy was checked. r²SCAN's anharmonic X–H stretches were on average 2.6% from 12 measured ones, some of them on free surfaces. That failed our check, as it did no better between like cases than predicting no change. Against 10 measured levels of dangling bonds at Si and SiC under SiO₂, HSE06 was 0.58 eV off on average (28% of the gap). That failed our check, as it did no better between like cases than predicting no change. On Si its +1/0 levels were on average 0.31 eV too low (28%), and its 0/−1 levels 0.13 eV too high (12%). On SiC those of a C adatom over a second-layer C, which may not be the measured centre, were 2.01 eV too high (62%). Against 46 measured levels of main-group defects in bulk crystals, placed in the middle of such stacks' channels, HSE06 gave a value for 43, and was 0.13 eV off on average (7% of the gap). That missed our marks, but beat predicting no change between like cases. Against 24 measured levels of transition metals placed likewise, HSE06 was 0.18 eV off on average (13% of the gap). That passed our check. Against 9 measured levels in insulators, which are less surely assigned, HSE06 gave a value for 7, and was 0.54 eV off on average (8% of the insulator's calculated gap), mostly too low. That missed our marks, but beat predicting no change between like cases. Against 36 measured valence offsets at insulators, HSE06 was 0.73 eV off on average (36% of their size), mostly too low. That missed our marks, but beat predicting no change between like cases. HSE06's isotropic hyperfine couplings were a median of 22% from 9 measured ones. That missed our marks, but beat predicting no change between like cases. For SiO₂ on relaxed Si₀.₂₅Ge₀.₇₅(001), the HSE06 barrier for electrons from Si₀.₂₅Ge₀.₇₅ into amorphous SiO₂, as a mean over its interfaces, is 0.81 eV (26%) under one laboratory's measurement. On SiO₂ on relaxed Si₀.₂₅Ge₀.₇₅(001): The alloy's order has two planes of pure Ge and two of half Ge in turn, which a trend with depth will follow."}], "members": [{"member": "25%: a dangling bond on Ge, backed by two Si and one Ge, with Si₀.₇₅Ge₀.₂₅", "note": "The stack was built round an H atom at this site, so a larger passivant may have less room than one that was there as the insulator grew.", "HSE06": -3.69, "HISS": -3.92, "r²SCAN": -3.81}, {"member": "50%: a dangling bond on Ge, backed by two Si and one Ge, with Si₀.₅Ge₀.₅", "note": "The stack was built round an H atom at this site, so a larger passivant may have less room than one that was there as the insulator grew.", "HSE06": -3.74, "HISS": -3.97, "r²SCAN": -3.86}, {"member": "75%: a dangling bond on Ge, backed by two Si and one Ge, with Si₀.₂₅Ge₀.₇₅", "note": "The stack was built round an H atom at this site, so a larger passivant may have less room than one that was there as the insulator grew.", "HSE06": -3.78, "HISS": -4.02, "r²SCAN": -3.9}], "agreement": {"margin": 0.05, "all methods": {"on_each_member's_sign": {"agree": 3, "disagree": 0}, "on_each_pair's_order": {"agree": 1, "disagree": 0, "too_close_to_tell": 2}}, "HISS against HSE06": {"on_each_member's_sign": {"agree": 3, "disagree": 0}, "on_each_pair's_order": {"agree": 1, "disagree": 0, "too_close_to_tell": 2}, "mean_difference": -0.233, "mean_absolute_difference_as_percent_of_the_mean_size": 6.2, "mean_absolute_difference_in_changes_between_members_as_percent_of_their_mean_size": 11.1}, "r²SCAN against HSE06": {"on_each_member's_sign": {"agree": 3, "disagree": 0}, "on_each_pair's_order": {"agree": 1, "disagree": 0, "too_close_to_tell": 2}, "mean_difference": -0.12, "mean_absolute_difference_as_percent_of_the_mean_size": 3.2, "mean_absolute_difference_in_changes_between_members_as_percent_of_their_mean_size": 0.0}}}]}